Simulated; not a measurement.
{"formula": "CsKCdCl4", "space_group": "P2_1/m", "property": "Bader charges", "method": {"name": "r²SCAN+rVV10, with Bader's analysis of the density", "program": "our DFT code", "known_error": "In our tests on over 100 crystals, our DFT code's and VASP's mean charges of an element differed by 0.01 e in the median, and by about 0.3 e at most, in perchlorates, where our DFT code's match a calculation with all the electrons."}, "notes": ["A Bader charge is not an oxidation state: in a salt it's usually smaller, and in an alloy it also counts how the atoms share the space.", "Our own script averages the atoms' charges, and gives any maximum of the density on a bond between two like atoms of a non-metal or metalloid to those atoms.", "The remaining notes are on the crystal's structure and ground state.", "The gap of a halide in r²SCAN+rVV10 is typically 25 to 35% too narrow, by our tests."], "values": {"mean_charges_e": {"Cs": 0.88, "K": 0.87, "Cd": 1.12, "Cl": -0.72}, "mean_basin_volumes_Å3": {"Cs": 38.9, "K": 21.6, "Cd": 19.2, "Cl": 36.3}}, "structure": {"cell": {"a": 7.28, "b": 7.14, "c": 9.303, "beta": 108.28}, "sites": [["Cs", "2e", 0.2444, 0.25, 0.4421], ["K", "2e", 0.2769, 0.25, 0.9421], ["Cd", "2e", 0.7313, 0.25, 0.8221], ["Cl", "2e", 0.9118, 0.25, 0.6384], ["Cl", "2e", 0.942, 0.25, 0.085], ["Cl", "4f", 0.5054, 0.0097, 0.2295]], "relaxed_in": "r²SCAN+rVV10", "starting_structure": "a calculated one from the Alexandria database"}, "ground_state": {"method": "r²SCAN+rVV10", "program": "our DFT code", "energy_above_hull_meV_per_atom": 63, "magnetic_order": "none"}, "notes_on_the_results": {"notes": ["The basins leave out 2% of the cell, where the density is under 0.001 electrons per bohr³."]}, "run_times": {"this_property": ["Our DFT code, r²SCAN+rVV10 single point with Bader charges (14 atoms, 90 k-points): 20 s on 16 vCPUs (Intel Xeon)."]}}